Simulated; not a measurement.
{"film": "CoSi", "face": "CoSi(100)", "precursor": "Co2(CO)8", "co_reactants": ["SiH3CH3"], "about": "A calculated cycle of thermal atomic layer deposition (ALD), in growth on one face of the film itself, so it says nothing of nucleation on another material. Its values are calculated, and use a measurement only where they say so. The precursor and the process may never have been tried, and volatility wasn't calculated. * marks an adsorbed species, (g) a gas and (s) a solid. Formulas show which atoms are joined, and no multiple bonds.", "caveat": "In rev-vdW-DF2's tests of this slab with Cl, CO and an adatom, a finer k-mesh than the energies' moved an energy of adsorption by up to 0.008 eV (0.5%), a wider cell (where the site was the same) by 0.005 eV (0.3%), and more held layers by 0.01 eV (0.7%), where the percentages are of those energies' mean size. The clean slab has no moment in rev-vdW-DF2, but r²SCAN+rVV10 has a magnetic state that is 20 meV an atom lower, which isn't used.", "series": ["Thermal ALD on CoSi(100) with SiH3CH3, in which the metal's precursor changes", "Thermal ALD on CoSi(100) from Co2(CO)8, in which the co-reactant changes", "Thermal ALD from Co2(CO)8 and SiH3CH3, in which the film or its face changes"], "conditions": "Co2(CO)8 at 10 Pa for 2 s, then SiH3CH3 at 100 Pa for 10 s, each followed by 5 s in vacuum. Single Co(CO)4 units are in equilibrium with larger molecules, which are taken to land as such units with no barrier.", "method": {"slab": "The slab was cut from the crystal at rev-vdW-DF2's lattice (a = 4.419 Å), and is 7.5 Å thick, with its lowest 50% of atoms held and Co and Si outermost. In rev-vdW-DF2 it had the lowest surface energy, by only 1 to 3%, of 29 endings of 6 low-index faces that aren't polar, each in its smallest cell, at chemical potentials midway between those of the film's equilibria with its two neighbouring solids.", "dft": "Plane-wave PAW DFT in our DFT code. Each adsorbed fragment and each step was calculated alone on a slab about 11 to 14 Å wide. Learned potentials proposed poses and paths, and rev-vdW-DF2 gave the structures and the adsorbates' harmonic vibrations. r²SCAN+rVV10, optB88-vdW and RPBE are single points on those. optB88-vdW is close kin to rev-vdW-DF2, so their agreement shows little. RPBE has no dispersion, and can leave a molecule unbound on those structures, which acts as a false barrier to its landing, so its kinetics means little for bulky precursors. r²SCAN+rVV10 would make this slab a magnet, so for states with a moment it ran without spin, and rev-vdW-DF2's change with spin was added. ", "network": "The steps were listed by rule: the loss of each ligand, the scissions of small fragments, chosen transfers of H and of ligands, and the ways to volatile products. A step outside that list may be faster. A metal complex or silane that any of our cycles doses is taken only in the pose in which it lands, even where a step makes it on the face. Some have a form that is lower by 0.2 to about 2 eV, so such a step can be far too slow. No step here joins C* to C2*, which can matter. ", "rates": "Harmonic transition-state theory, on the adsorbates' own modes less a saddle's lowest, with those under 50 cm⁻¹ raised to that, and ideal gases with their full entropy. There's no tunnelling, and equivalent paths count once. Diffusion and a molecule's landing in its adsorbed state are assumed to have no barrier. An atom joins or leaves a solid, with no barrier, as a bare adatom. On a flat face a lone one usually lies well above the solid, so the last ligand may leave more easily at a real step or island. A metal atom can also do so with one of the face's O, as at a kink, and in a further run with one halogen. Either can give etching, which may or may not be real. Where DFT's layers of a compound film's own elements, or of Al or Zn, gather into islands, atoms also pass straight between those and the solids, which can speed etching as well as growth, though a step's values are a lone adatom's. Other atoms first have to leave theirs.", "simulation": "Our own mean-field rate equations, with 15 sites a nm² and nothing fitted to measurements, ran from the clean face for up to 100 cycles. Residues can go on building up for thousands, so even a growth that isn't marked as still changing may later fall, or stop. By-products never return, one with a metal, Si or B but no C or H leaves no faster than its vapour pressure in that functional allows (where it isn't also a reactant, and the calculated solids and 100 Pa of O2 can make it up; RPBE's is often many powers of ten above the others', and can give false etching), and the face keeps its structure. In a cycle, residues stay on top and block the face, and a solid that their chemical potentials favour is only noted. The precursor was also run by itself, on the steps that all its cycles on this face share, and once more with its metal's carbides, nitrides, oxides and phosphides free to grow and one atomic layer of the film within reach. Any carbon of its own can also become graphite, with no barrier, in a third such run, and in no other. In those three its own O, and its N except on a nitride, are crowded as its other fragments are. No other solid has a surface of its own, so the model can miss the growth of an oxide that ends a real window. The cycles ended sooner only where they repeated exactly, or were very slow to integrate. Any others are marked as still changing if their deposit varied by over 5% plus 0.005 atoms a nm² in the last 30, unless they swing. A swing's mean can depend on the time steps. The metal and each calculated compound of the film's two elements can grow, with no barrier to nucleation or to mixing, though a bare metal atom reaches a compound only through its pure solid, and one atomic layer of the earlier film can react in each cycle, or in the whole of a reactant's run by itself. Many windows rest on that depth. Si or B that nothing takes up stays adsorbed, so its dose limits itself by assumption. Bare foreign adatoms that are under 1e-20 a site name no solid, unless the face also holds islands of them, or bare carbon chains.", "crowding": "A fragment's binding weakens as in DFT's layers of it, or of one with the same two or more atoms other than H, and steeply beyond the densest, which a small cell can make too sharp for a large ligand. Any other, and NH3, is raised by the layer's spreading pressure times its van der Waals footprint, and if it's volatile by at most its binding. Any attraction in DFT's layers is left out, unless single atoms gather into islands. A gas with a calculated vapour pressure counts as volatile above 1e-4 Pa, a sharp switch that can itself start or stop the growth. Only this cycle's own layers lend their curves, so another cycle on this face may crowd the same fragment differently. A molecule that may lie on top of the layer takes almost no room, so one that evaporates slowly can pile up past a layer. A metal complex's saddle is raised as its reactants are, and any other by the mean of its two sides. There are no hydrogen bonds between unlike species, so NH3 and H2O are hindered too much. In 5678 of our rev-vdW-DF2 calculations of a fragment or a saddle in a layer of another, made after this rule was chosen, the mean rise was 0.52 eV, and 0.80 eV by this rule, whose mean error was 0.50 eV (77% of the rises' mean size). 40% of those layers were of O, CO, Cl or F, and 75% on pure metals. A full layer can jam, since a step's products need their whole size in it, which can give a false lack of growth. Growth can be very sensitive to those sizes: making one residue 7% smaller cut one cycle's a hundredfold, and giving fragments that differ only in H their own sizes, in place of one, moved some onsets by over 200 K, in several functionals alike. The model also assumes that H crowds only H, that bare metal atoms crowd only each other, that a co-reactant's own O, N, halogen, Si, B, Al or Zn species crowd only each other (but for O beside a halide or oxide precursor), and that all the rest crowd each other. In DFT's layers those groups do crowd each other. The assumption stands in for a real layer's defects and for reactions on top of it, so the groups' amounts can add up to more than a real face holds. One further run has a single group."}, "checks_against_measurements": ["This model missed our pass mark against published processes (70% of each outcome right, and temperatures within 50 K, better than guessing their median and 75% in order). So did an earlier version, whose cases guided its changes. It ran at its own doses, on flat faces, and is fitted to no case, but wasn't built blind to any. Growth counted, self-limited or not, at any temperature that the paper tried, unless one foreign solid stayed favoured. The figures are rev-vdW-DF2's. Its new cases are too few for a pass. Of 6 processes that grew the metal, it grew it in 3, but all of those are just old cases with one more dose. In 6 that grew an oxide or a nitride, it grew no metal, but nothing else either. For 7 precursors, its temperatures of decomposition were a mean 219 K from the published ones (42% of the absolute temperature; +162 K with its sign), or 120 K (23%; +40 K) if their carbon can become graphite, against 85 K for guessing their median. Many of the published ones are only upper bounds, and one is disputed. On the old cases, which are no test of the changes, it grew the metal in 19 of the 24 that did (RPBE in 4, and rev-vdW-DF2 in 2 if every adsorbate crowds every other), and wrongly in 3 of the 11 that didn't. It was off by 78 K (16%; +58 K) in 18 lowest reported temperatures of growth, against 47 K for guessing, and by 267 K (50%; +255 K) in 8 of decomposition, or 126 K (24%; +37 K) with graphite, against 86 K. Temperatures outside 50 to 650 °C count as those ends, and without graphite 9 of the 15 precursors didn't decompose below 650 °C. Most of the processes that grew the metal burn the ligands of Ru, Rh or Ir, and none confirms the model's growth from a chloride, or of a silicide or an aluminide.", "Against the tabulated enthalpies of 26 whole reactions of 12 precursors (halides, carbonyls and RuO₄), for each molecule of precursor, the mean absolute error was 1.57 eV (47% of the mean size) in rev-vdW-DF2, 1.59 (47%) in r²SCAN+rVV10, 1.94 (57%) in optB88-vdW and 1.76 (52%) in RPBE. Every one was too far uphill in every method, so the methods' spread doesn't show this error. VASP repeated three of them in all but RPBE, and was a further 0.05 to 0.36 eV uphill (2% to 13% of the error). In rev-vdW-DF2, 93 differences between them of over 0.3 eV (5.1 on average) were 15% off, and 95% had the right sign. So rev-vdW-DF2 missed our pass mark (0.5 eV and 15%). For 3 that burn two precursors' ligands, the mean absolute error was 5.53 eV (8.9% of the mean size) in rev-vdW-DF2, 4.46 (7.1%) in r²SCAN+rVV10, 5.67 (9.1%) in optB88-vdW and 4.88 (7.8%) in RPBE. So rev-vdW-DF2 missed our pass mark (the same).", "Against 15 barriers of small molecules on Ru, Rh, Ir and NiAl, derived from measurements (three are those of functionals that match molecular beams, one of them RPBE), the mean absolute error was 0.41 eV (46% of the mean size) in rev-vdW-DF2, 0.50 (55%) in r²SCAN+rVV10, 0.35 (39%) in optB88-vdW and 0.16 (18%) in RPBE. On average rev-vdW-DF2 put the 7 from the gas 0.56 eV (77%) too low, the 5 splittings on the surface 0.29 eV (31%) too low and the 3 recombinations 0.28 eV (22%) too high. In rev-vdW-DF2, 29 differences between them of over 0.2 eV (0.87 on average) were 58% off, and 86% had the right sign. So rev-vdW-DF2 missed our pass mark (0.2 eV and 25%, with differences under 50% off and 85% right in sign). RPBE met it. Trends between faces are barely tested. No measured case had a halogen, a precursor or a large ligand, or was on Mo or a silicide.", "Against 9 binding energies of H, O and small molecules on Ru, Rh and Ir, derived from measurements, the mean absolute error was 0.33 eV (29% of the mean size) in rev-vdW-DF2, 0.49 (43%) in r²SCAN+rVV10, 0.33 (29%) in optB88-vdW and 0.29 (25%) in RPBE. In rev-vdW-DF2, all of them were too strong. RPBE's error is mostly that of NH₃ and two alkanes, which it binds too weakly or not at all. In rev-vdW-DF2, 7 differences between them of over 0.2 eV (0.61 on average) were 25% off, and 100% had the right sign. So rev-vdW-DF2 missed our pass mark (0.2 eV and 25%, with differences under 50% off and 85% right in sign). Trends between faces are barely tested. No measured case had a halogen, a precursor or a large ligand, or was on Mo or a compound."], "this_network": {"fragments": 45, "steps": {"with a saddle": 64, "with no saddle on their lowest proposed path": 4}, "layers": 14}, "how_steps_are_given": "Each functional's list is the reaction energy and the barrier (electronic, in eV), and log10 of the rate constant per second at 200, 300 and 400 °C. All are for the bare face, and count from reactants that lie apart, so crowding changes them. A rate is the constant times each reactant's coverage, and a landing's is for one site at its dose's pressure. The bonds and the prefactor are rev-vdW-DF2's, and the prefactor goes with the electronic barrier at 300 °C. The lists of fastest steps rank only scissions, chosen transfers and desorption, and not additions or most other reverse steps, which may be faster.", "cycle": {"simulation": "rev-vdW-DF2's at 100 °C", "outcome": "self-limited growth, off the film's composition, with solid C favoured", "its last cycle's balance for each Co atom, to two figures, without traces but with side reactions, which an endless supply of gas can make huge": "0.44 Co2(CO)8(g) + 0.12 Co(CO)4(g) + 2 SiH3CH3(g) → CoSi2(s) + C2H4(g) + 4 CO(g) + 4 H2(g)", "route": "One closed route along that cycle's net flows, for one unit of CoSi2. Others run beside it, so its net reaction needn't be the balance.", "net": {"reaction": "1/2 Co2(CO)8(g) + 2 SiH3CH3(g) → CoSi2(s) + C2H4(g) + 4 CO(g) + 4 H2(g)", "electronic energy, and free energy at 200, 300 and 400 °C with each gas at 1 bar, in eV": {"rev-vdW-DF2": [3.29, -1.13, -1.94, -2.75], "r²SCAN+rVV10": [3.67, -0.76, -1.56, -2.37], "optB88-vdW": [3.49, -0.93, -1.74, -2.55], "RPBE": [3.18, -1.24, -2.05, -2.86]}, "agreement": "The functionals agree on the sign at 300 °C, where they differ by up to 0.49 eV, or 27% of its mean size.", "by_other_methods": {"about": "Enthalpy at 298 K, partly from measurement. The gases and the solid's free atoms are in each method, in Gaussians, with rev-vdW-DF2's vibrations. The atoms condense by their elements' measured enthalpies of sublimation (CRC Handbook, 2000), and a compound forms from its elements in rev-vdW-DF2. It has no spin–orbit coupling, whose lowering of a heavy atom would put deposition further downhill. No rate or simulation uses it. Against the tabulated enthalpies of 12 reductions of gaseous halides and oxides by H₂, the mean absolute error was 0.46 eV (20% of the mean size) in ωB97M-V, 0.55 (23%) in ωB97M(2) and 0.35 (15%) in CCSD(T). So ωB97M-V missed our pass mark (0.5 eV and 15%). On the 26 reactions by which the slabs' methods were checked, the mean absolute error was 0.72 eV (21% of the mean size) in ωB97M-V, 0.85 (25%) in ωB97M(2) and 0.32 (9.4%) in CCSD(T). On the 3 that burn ligands, the mean absolute error was 1.68 eV (2.7% of the mean size) in ωB97M-V, 1.68 (2.7%) in ωB97M(2) and 0.32 (2.1%) in CCSD(T) (on the 1 that gave a value). No scored case had Rh or Ir. The double hybrid ωB97M(2) can break down on Ni and Co complexes: it gives 4.0 eV for Ni(CO)4 → Ni + 4 CO, over twice CCSD(T)'s 1.9. No scored case had Co.", "enthalpy_at_25_°C_eV": {"ωB97M-V": 0.45, "ωB97M(2)": 4.25}}}, "doses": [{"dose": "Co2(CO)8", "sum": "1/2 Co2(CO)8(g) → Co(CO)2* + 2 CO(g)", "steps": [{"step": "Co2(CO)8(g) → 2 Co(CO)2* + 4 CO*", "times": "1/2", "note": "No minimum was found for Co(CO)4*, whose pieces stand for it.", "rev-vdW-DF2": [-8.36, 0.0, 3.6, 2.5, 0.4], "r²SCAN+rVV10": [-9.05, 0.0, 2.9, 0.5, -1.3], "optB88-vdW": [-8.26, 0.0, 3.5, 2.0, -0.1], "RPBE": [-6.57, 0.0, -2.9, -4.4, -5.5]}, {"step": "CO* → CO(g)", "times": "2", "rev-vdW-DF2": [2.08, 2.08, -5.6, -1.9, 0.6], "r²SCAN+rVV10": [2.26, 2.26, -7.5, -3.5, -0.7], "optB88-vdW": [2.04, 2.04, -5.2, -1.6, 0.9], "RPBE": [1.72, 1.72, -1.7, 1.3, 3.4], "log10_prefactor": 16.4}]}, {"dose": "SiH3CH3", "sum": "Co(CO)2* + 2 SiH3CH3(g) → CoSi2(s) + C2H4(g) + 2 CO(g) + 4 H2(g)", "steps": [{"step": "Co(CO)2* → Co(CO)* + CO*", "note": "Its lowest proposed path had no saddle. Any further barrier is the height of a pose on that path over the lowest one.", "rev-vdW-DF2": [0.09, 9.2, 10.0, 10.6], "r²SCAN+rVV10": [0.05, 9.4, 10.2, 10.8], "optB88-vdW": [0.11, 9.5, 10.3, 10.8], "RPBE": [0.04, 0.32, 9.9, 10.6, 11.1], "log10_prefactor": 13.4}, {"step": "SiH3CH3(g) → SiH3CH3*", "times": "2", "rev-vdW-DF2": [-1.22, 0.0, 5.1, 5.0, 5.0], "r²SCAN+rVV10": [-1.47, 0.0, 5.1, 5.0, 5.0], "optB88-vdW": [-1.11, 0.0, 5.1, 5.0, 5.0], "RPBE": [-0.52, 0.0, 5.1, 5.0, 5.0]}, {"step": "SiH3CH3* → SiH2CH3* + H*, with no saddle by assumption", "times": "2", "note": "Many starts of SiH3CH3* fell apart as they relaxed on the learned potential PET-MAD, so the simulation lets it split and rejoin with no saddle, beside any path that has one. DFT didn't test that.", "reaction_energy_eV": {"rev-vdW-DF2": -0.27, "r²SCAN+rVV10": -0.32, "optB88-vdW": -0.18, "RPBE": -0.16}}, {"step": "SiH2CH3* → SiHCH3* + H*", "times": "2", "rev-vdW-DF2": [-0.05, 0.13, 12.2, 12.4, 12.5], "r²SCAN+rVV10": [-0.12, 0.08, 12.7, 12.8, 12.8], "optB88-vdW": [0.0, 0.18, 11.7, 11.9, 12.1], "RPBE": [-0.06, 0.09, 12.6, 12.7, 12.8], "bonds_at_the_saddle": "Si–H 2.21 Å", "log10_prefactor": 13.5}, {"step": "SiHCH3* → SiCH3* + H*", "times": "2", "rev-vdW-DF2": [0.29, 0.29, 10.3, 10.9, 11.4], "r²SCAN+rVV10": [0.37, 0.37, 9.5, 10.2, 10.8], "optB88-vdW": [0.29, 0.29, 10.4, 11.0, 11.4], "RPBE": [0.28, 0.28, 10.5, 11.1, 11.5], "bonds_at_the_saddle": "Si–H 2.55 Å", "log10_prefactor": 13.5}, {"step": "Co(CO)* → Co* + CO*", "note": "Its lowest proposed path had no saddle. Any further barrier is the height of a pose on that path over the lowest one.", "rev-vdW-DF2": [0.09, 7.7, 8.4, 9.0], "r²SCAN+rVV10": [0.12, 0.37, 8.2, 8.9, 9.3], "optB88-vdW": [0.06, 0.39, 7.9, 8.6, 9.1], "RPBE": [-0.01, 0.46, 7.2, 8.1, 8.7], "log10_prefactor": 12.1}, {"step": "SiCH3* → CH3* + Si*", "times": "2", "rev-vdW-DF2": [0.19, 0.9, 3.4, 5.0, 6.1], "r²SCAN+rVV10": [0.23, 1.08, 1.5, 3.4, 4.8], "optB88-vdW": [0.2, 0.88, 3.6, 5.2, 6.3], "RPBE": [0.33, 1.01, 2.2, 4.1, 5.3], "bonds_at_the_saddle": "C–Si 2.40 Å", "log10_prefactor": 13.0}, {"step": "CO* → CO(g)", "times": "2", "values": "as above"}, {"step": "CH3* → CH2* + H*", "times": "2", "rev-vdW-DF2": [0.46, 0.5, 8.5, 9.3, 9.9], "r²SCAN+rVV10": [0.53, 0.57, 7.9, 8.8, 9.4], "optB88-vdW": [0.46, 0.53, 8.2, 9.1, 9.7], "RPBE": [0.51, 0.57, 7.9, 8.8, 9.4], "bonds_at_the_saddle": "C–H 1.79 Å", "log10_prefactor": 13.8}, {"step": "2 CH2* → C2H4*", "rev-vdW-DF2": [-0.65, 0.44, 8.0, 8.8, 9.4], "r²SCAN+rVV10": [-0.63, 0.47, 7.7, 8.6, 9.2], "optB88-vdW": [-0.61, 0.5, 7.3, 8.3, 9.0], "RPBE": [-0.7, 0.47, 7.6, 8.5, 9.2], "bonds_at_the_saddle": "C–C 2.05 Å", "log10_prefactor": 12.7}, {"step": "C2H4* → C2H4(g)", "rev-vdW-DF2": [1.32, 1.32, 2.9, 5.2, 6.8], "r²SCAN+rVV10": [1.47, 1.47, 1.4, 3.9, 5.7], "optB88-vdW": [1.27, 1.27, 3.5, 5.7, 7.2], "RPBE": [0.69, 0.69, 9.6, 10.8, 11.5], "log10_prefactor": 16.8}, {"step": "2 H* → H2*", "times": "4", "rev-vdW-DF2": [-0.21, 0.22, 11.6, 12.0, 12.3], "r²SCAN+rVV10": [-0.26, 0.16, 12.2, 12.5, 12.7], "optB88-vdW": [-0.2, 0.26, 11.1, 11.6, 11.9], "RPBE": [-0.21, 0.26, 11.1, 11.6, 11.9], "bonds_at_the_saddle": "H–H 1.97 Å", "log10_prefactor": 13.9}, {"step": "H2* → H2(g)", "times": "4", "rev-vdW-DF2": [0.66, 0.66, 8.5, 9.6, 10.3], "r²SCAN+rVV10": [0.83, 0.83, 6.6, 8.0, 9.0], "optB88-vdW": [0.59, 0.59, 9.2, 10.2, 10.8], "RPBE": [0.44, 0.44, 10.8, 11.5, 11.9], "log10_prefactor": 15.3}, {"step": "Co* → Co(s)", "note": "r²SCAN+rVV10's energy is left out, since the adatom's borrowed change with spin wouldn't cancel against the solid's own. That functional's simulation still uses it.", "reaction_energy_eV": {"rev-vdW-DF2": -1.12, "optB88-vdW": -1.08, "RPBE": -0.96}}, {"step": "1/2 Co(s) + Si* → 1/2 CoSi2(s)", "times": "2", "reaction_energy_eV": {"rev-vdW-DF2": -0.59, "r²SCAN+rVV10": -0.55, "optB88-vdW": -0.58, "RPBE": -0.57}}]}]}, "competing_reactions": {"fastest_steps_of_each_reactant_and_ligand": {"SiH3CH3*": [{"step": "SiH3CH3* → SiH2CH3* + H*, with no saddle by assumption", "values": "as above"}, {"step": "SiH3CH3* → SiH2CH3* + H*", "rev-vdW-DF2": [-0.27, 0.2, 11.6, 11.9, 12.1], "r²SCAN+rVV10": [-0.32, 0.23, 11.3, 11.7, 12.0], "optB88-vdW": [-0.18, 0.23, 11.3, 11.6, 11.9], "RPBE": [-0.16, 0.22, 11.3, 11.7, 12.0], "bonds_at_the_saddle": "Si–H 2.55 Å", "log10_prefactor": 13.7}, {"step": "SiH3CH3* → SiH3CH3(g)", "rev-vdW-DF2": [1.22, 1.22, 3.9, 6.0, 7.5], "r²SCAN+rVV10": [1.47, 1.47, 1.2, 3.8, 5.6], "optB88-vdW": [1.11, 1.11, 5.0, 7.0, 8.3], "RPBE": [0.52, 0.52, 11.3, 12.2, 12.7], "log10_prefactor": 16.7}], "CO*": [{"step": "CO* → CO(g)", "values": "as above"}, {"step": "CO* → C* + O*", "rev-vdW-DF2": [1.45, 2.74, -16.5, -11.6, -8.1], "r²SCAN+rVV10": [1.52, 2.84, -17.6, -12.5, -8.9], "optB88-vdW": [1.36, 2.79, -17.1, -12.0, -8.5], "RPBE": [2.04, 3.03, -19.7, -14.2, -10.3], "bonds_at_the_saddle": "C–O 1.86 Å", "log10_prefactor": 12.5}]}, "the_precursor_alone": {"about": "One dose and purge of the precursor on the clean face at 400 °C, in rev-vdW-DF2's simulation.", "gases_given_off_less_taken_up_per_nm2": {"CO(g)": 620000, "Co(CO)4(g)": -160000, "Co2(CO)8(g)": -81}, "left_on_each_nm2": {"Co*": 0.12}, "one_of_its_routes": "Co(CO)4(g) → Co(s) + 4 CO(g)", "steps": [{"step": "Co(CO)4(g) → Co(CO)2* + 2 CO*", "note": "No minimum was found for Co(CO)4*, whose pieces stand for it.", "rev-vdW-DF2": [-5.04, 0.0, 2.8, 3.7, 3.7], "r²SCAN+rVV10": [-5.26, 0.0, 3.7, 3.7, 3.7], "optB88-vdW": [-4.95, 0.0, 3.1, 3.7, 3.7], "RPBE": [-3.74, 0.0, 3.8, 3.7, 3.7]}, {"step": "Co(CO)2* → Co(CO)* + CO*", "values": "as above"}, {"step": "Co(CO)* → Co* + CO*", "values": "as above"}, {"step": "CO* → CO(g)", "times": "4", "values": "as above"}, {"step": "Co* → Co(s)", "values": "as above"}]}, "by_thermodynamics": {"about": "Each reactant's most favourable overall reaction by itself or with the film, whatever its rate, among the calculated solids and this network's gases, by rev-vdW-DF2's free energy at 300 °C.", "Co2(CO)8": {"reaction": "5 CoSi(s) + Co(CO)4(g) → 3 Co2Si(s) + 2 SiO2(s) + 4 C(s)", "electronic energy, and free energy at 200, 300 and 400 °C with each gas at 1 bar, in eV": {"rev-vdW-DF2": [-10.47, -8.65, -8.3, -7.95], "r²SCAN+rVV10": [-11.63, -9.82, -9.47, -9.12], "optB88-vdW": [-11.16, -9.34, -8.99, -8.64], "RPBE": [-7.82, -6.01, -5.66, -5.31]}, "agreement": "The functionals agree on the sign at 300 °C, where they differ by up to 3.81 eV, or 47% of its mean size."}, "SiH3CH3": {"reaction": "SiH3CH3(g) → SiC(s) + 3 H2(g)", "electronic energy, and free energy at 200, 300 and 400 °C with each gas at 1 bar, in eV": {"rev-vdW-DF2": [-0.01, -1.2, -1.38, -1.57], "r²SCAN+rVV10": [0.08, -1.11, -1.29, -1.48], "optB88-vdW": [0.03, -1.17, -1.35, -1.53], "RPBE": [0.6, -0.59, -0.77, -0.96]}, "agreement": "The functionals agree on the sign at 300 °C, where they differ by up to 0.61 eV, or 51% of its mean size."}}, "decomposition_in_the_gas": {"method": "Single points in Gaussian bases in our DFT code, on PBE0-D3(BJ) structures, for the single steps that a search with the learned potential OrbMol-v2 found likeliest. Saddles have transition-state theory's rates, and bonds that break without one a ceiling, from rejoining at every collision. The rates are for 10 Pa of the vapour in 100 Pa of N2, and are forward ones alone, so less is lost where the products rejoin. Surfaces, chains and routes of several steps aren't counted, and can be far faster. Against 5 measured rates of silanes' and aluminium alkyls' eliminations at high pressure, the rates were off by a mean factor of 18.1 in ωB97M-V, 19.8 in PBE0-D3(BJ) and 86.0 in r²SCAN-D4. As free-energy barriers, in ωB97M-V, 8 differences between them of over 0.2 eV (0.68 on average) were 29% off, and 100% had the right sign. So ωB97M-V missed our pass mark (tenfold, with differences under 50% off and 85% right in sign). No transition metal's rate was checked, nor the slowing at low pressure. These rates aren't in the simulation.", "Co2(CO)8": {"fastest_at_400_°C": "Co(CO)4 → Co(CO)3 + CO", "doubts": ["Some of these results are doubtful; see the notes after them."], "log10 of a ceiling on the calculated channels' forward rate per second at 200, 300 and 400 °C": {"ωB97M-V": [3.9, 5.0, 5.7], "PBE0-D3(BJ)": [2.6, 4.2, 5.1], "r²SCAN-D4": [4.0, 2.8, 4.0], "ωB97M(2)": [-4.2, -0.1, 2.8], "CCSD(T)": [4.8, 3.4, 4.5]}, "note": "The rate also counts the bridged molecule's own channels, which fade as it splits, so it can fall with temperature.", "notes_on_the_results": {"doubts": ["ωB97M-V's energy of Co(CO)4 → Co(CO)3 + CO is 36 kJ/mol below CCSD(T)'s 147 (both electronic), so the main value is unsure.", "The energy of Co(CO)4 → Co(CO)3 + CO by ωB97M(2) lies 40 kJ/mol outside the other functionals' 111 to 160 (all electronic). Either side may be wrong."]}}, "SiH3CH3": {"fastest_at_400_°C": "SiH3CH3 → SiHCH3 + H2", "doubts": ["This molecule is one of the check's. At 915 °C and high pressure, ωB97M-V's rate for single molecules is 1.8 times too slow."], "log10 of the calculated channels' forward rate per second at 200, 300 and 400 °C": {"ωB97M-V": [-14.1, -9.2, -5.7], "PBE0-D3(BJ)": [-12.9, -8.2, -4.9], "r²SCAN-D4": [-12.6, -7.9, -4.7], "ωB97M(2)": [-15.1, -10.0, -6.4], "CCSD(T)": [-14.6, -9.5, -6.0]}}}}, "simulated_growth": {"about": "Simulated every 25 °C. Growth is the metal's atoms a nm² in the last cycle, and counts from 0.15. It's unlimited, as in chemical vapour deposition, if it's over 30 or if a dose of the precursor by itself still deposits over a quarter as much after 200 to 1,900 s of it, on the shared steps, which lack any traps or routes that this cycle's add. That deposit may then still be changing, by tenfold or more. What one reactant deposits otherwise is named at about that share, and etching is a net loss of the metal. Such rates assume an endless supply of gas. Self-limited growth needn't be saturated, since the cycle may clear the residues that stop a reactant by itself. A window is where growth is self-limited, the metal's share of the deposit is within 9 at.% of the film's, the precursor doesn't go on depositing with its residues, and no foreign solid is named. One is named only if it's favoured at the end of every dose (in unlimited growth, of the precursor's), among the elements and the incomplete set of compounds, nearly all binary, that were calculated. The face also has to hold over one atom a nm² of each of its foreign elements, even if only in whole ligands, so a solid may be favoured within a window too. Of several, the one that gains most for each of its atoms is named, though another may be more stable. Where the cycles swing, and no solid passes that test in all of them, one that passes it in over half of them is named. All four functionals put every checked deposition from a halide, a carbonyl or RuO4 too far uphill, by about half of its enthalpy's mean size, so a lack of growth, or etching, may be false even where they agree.", "doubt": "At 650 °C in RPBE the deposit's ratio of Si to Co is over an eighth off 1, so some or all of it is another silicide or the metal, though it counts as CoSi. Any metal from the precursor by itself grows at this compound face's rates, though it would soon cover the face, so such growth may be false. The precursor's carbon has no sink in the model's main runs, so any that stays shuts the face, and limits the growth by assumption. A lack of deposition by the precursor alone, or a window's upper end, is therefore no sign that it's stable. In the other limit, if its carbon can also become graphite with no barrier, which may be too easy, the precursor alone first goes on depositing at 125 °C in rev-vdW-DF2. Only bare C atoms and chains become graphite, so any other fragments can jam the face, and delay that by over 100 K.", "rev-vdW-DF2": {"outcomes": {"50 to 75 °C": "no growth of CoSi, with solid C favoured", "100 °C": "self-limited growth, off the film's composition, with solid C favoured", "125 to 650 °C": "unlimited growth, off the film's composition, with solid C favoured"}, "°C": [100, 150, 200, 250, 300, 350, 400], "Co in a cycle": [0.88, 3.8, 1.1, 9.6, 530, 6700, 160000], "Si in a cycle": [1.8, 7.6, 2.2, 19, 1100, 14000, 310000], "Co from the precursor alone, with no sink for its carbon": [0, 7.5, 150, 4300, 160000, 160000], "Co from the precursor alone, if its residues can form solids, and its carbon graphite, with no barrier": [0, 7.5, 150, 4300, 160000, 160000], "still_changing_in_the_last_cycle": "175 to 200 °C", "C left in broken ligands by its first dose": [0, 0, 0, 0, 0, 0, 0], "at_75_°C_where_the_cycles_give_no_growth": {"left_on_each_nm2": {"SiCH3*": 4.2, "Si*": 4.1}, "most_limiting_step": "Co(CO)2* → Co(CO)* + CO*, in the dose and purge of SiH3CH3. Its barrier on the bare face is 0.38 eV. Made ten times faster both ways, it raises the growth a few cycles later from 0.0001 to 0.06, the most of 15 tried that pile up no residue. Over the last 20 of 200 more cycles the mean growth is 0.06 with that haste, and 0.0001 without."}}, "r²SCAN+rVV10": {"outcomes": {"50 to 100 °C": "no growth of CoSi, with solid C favoured", "150 to 650 °C": "unlimited growth, off the film's composition, with solid C favoured"}, "°C": [100, 150, 200, 250, 300, 350, 400], "Co in a cycle": [0, 160000], "Si in a cycle": [7.9, 310000], "Co from the precursor alone, with no sink for its carbon": [0, 160000, 160000], "Co from the precursor alone, if its residues can form solids, and its carbon graphite, with no barrier": [0, 160000, 160000], "still_changing_in_the_last_cycle": "200 °C", "C left in broken ligands by its first dose": [0, 0, 0, 0, 0, 0, 0], "at_100_°C_where_the_cycles_give_no_growth": {"most_limiting_step": "Co(CO)2* → Co(CO)* + CO*, in the dose and purge of SiH3CH3. Its barrier on the bare face is 0.36 eV. Made ten times faster both ways, it raises the growth a few cycles later from 0.00057 to 0.61, the most of 16 tried that pile up no residue. Over the last 20 of 200 more cycles the mean growth is 0.61 with that haste, and 0.00057 without."}}, "optB88-vdW": {"outcomes": {"50 to 75 °C": "no growth of CoSi, with solid C favoured", "100 °C": "self-limited growth, off the film's composition, with solid C favoured", "125 to 650 °C": "unlimited growth, off the film's composition, with solid C favoured"}, "°C": [100, 150, 200, 250, 300, 350, 400], "Co in a cycle": [1.3, 4.8, 25, 750, 160000, 160000], "Si in a cycle": [2.5, 8.0, 9.7, 49, 1500, 320000, 310000], "Co from the precursor alone, with no sink for its carbon": [0, 7.1, 150, 4800, 160000, 160000], "Co from the precursor alone, if its residues can form solids, and its carbon graphite, with no barrier": [0, 7.1, 150, 4800, 160000, 160000], "still_changing_in_the_last_cycle": "200 to 225 °C", "C left in broken ligands by its first dose": [0, 0, 0, 0, 0, 0, 0], "at_75_°C_where_the_cycles_give_no_growth": {"left_on_each_nm2": {"SiCH3*": 4.3, "Si*": 3.4}, "most_limiting_step": "Co(CO)2* → Co(CO)* + CO*, in the dose and purge of SiH3CH3. Its barrier on the bare face is 0.35 eV. Made ten times faster both ways, it raises the growth a few cycles later from 8.3e-05 to 0.067, the most of 16 tried that pile up no residue. Over the last 20 of 200 more cycles the mean growth is 0.067 with that haste, and 8.3e-05 without."}}, "RPBE": {"outcomes": {"50 to 75 °C": "unlimited growth, off the film's composition, with solid C favoured", "100 °C": "unlimited growth, with solid C favoured", "125 to 150 °C": "unlimited growth, off the film's composition, with solid C favoured", "175 to 250 °C": "unlimited growth, with solid C favoured", "275 to 550 °C": "unlimited growth, off the film's composition, with solid C favoured", "575 to 625 °C": "unlimited growth, off the film's composition", "650 °C": "unlimited growth"}, "°C": [100, 150, 200, 250, 300, 350, 400], "Co in a cycle": [41, 1600, 28000, 180000, 170000, 160000, 160000], "Si in a cycle": [56, 22000, 170000, 340000, 320000, 310000], "Co from the precursor alone, with no sink for its carbon": [42, 1800, 30000, 180000, 170000, 160000, 160000], "Co from the precursor alone, if its residues can form solids, and its carbon graphite, with no barrier": [42, 1800, 30000, 180000, 170000, 160000, 160000], "C left in broken ligands by its first dose": [0, 0, 0, 0, 0, 0, 0]}, "rev-vdW-DF2, if every adsorbate crowds every other": {"50 to 75 °C": "no growth of CoSi", "100 °C": "no growth of CoSi, with solid C favoured", "125 °C": "unlimited growth, off the film's composition, with solid C favoured", "150 to 200 °C": "unlimited growth, off the film's composition", "225 to 400 °C": "unlimited growth, off the film's composition, with solid C favoured", "425 to 450 °C": "the equations couldn't be integrated", "475 to 625 °C": "unlimited growth, off the film's composition, with solid C favoured", "650 °C": "no growth of CoSi"}}, "one_simulated_cycle": {"about": "Cycle 10 of rev-vdW-DF2's simulation at 100 °C, on each nm². Only the largest amounts are given.", "doses": [{"dose": "Co2(CO)8", "gases_given_off_less_taken_up": {"CO(g)": 2.9, "Co2(CO)8(g)": -0.39, "Co(CO)4(g)": -0.11}, "left_after_its_purge": {"Si*": 14, "Co(CO)2*": 4.0}, "change_in_solids": {}}, {"dose": "SiH3CH3", "gases_given_off_less_taken_up": {"H2(g)": 3.5, "SiH3CH3(g)": -1.8, "C2H4(g)": 0.88, "CO(g)": 0.65}, "left_after_its_purge": {"Si*": 14, "Co(CO)2*": 3.1, "CO*": 1.1}, "change_in_solids": {"CoSi2(s)": 0.88}}]}, "simulated_window_up_to_400_°C": {"rev-vdW-DF2": "none", "r²SCAN+rVV10": "none", "optB88-vdW": "none", "RPBE": "none", "agreement": "No functional has one.", "rev-vdW-DF2, if every adsorbate crowds every other": "none", "self-limited growth, without the window's other conditions": {"rev-vdW-DF2": "100 °C", "r²SCAN+rVV10": "125 °C", "optB88-vdW": "100 °C", "RPBE": "none"}}}